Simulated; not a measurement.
{"formula": "CICl2F3", "space_group": "Cmce", "property": "band gap", "method": {"name": "HSE06, without phonons or spin–orbit coupling, but for the values that name the coupling", "program": "dft", "known_error": ""}, "notes": ["The change that spin–orbit coupling makes to the gap is from HSE06 made self-consistent with it.", "Coordinates of k are in the reciprocal axes of the conventional cell."], "values": {"band_gap_eV": 3.31, "gap_type": "direct", "valence_top_at": "zone-boundary point k = (0, 1, 0)", "conduction_bottom_at": "zone-boundary point k = (0, 1, 0)", "least_direct_gap_eV": 3.31, "band_gap_with_spin_orbit_eV": 3.3, "least_direct_gap_with_spin_orbit_eV": 3.3}, "structure": {"cell": {"a": 6.784, "b": 8.006, "c": 20.997}, "sites": [["C", "8f", 0, 0.2033, 0.0654], ["I", "8f", 0, 0.1406, 0.1698], ["Cl", "8f", 0, 0.0536, 0.6932], ["Cl", "8f", 0, 0.1502, 0.8704], ["F", "8f", 0, 0.1345, 0.5569], ["F", "16g", 0.1591, 0.1363, 0.0402]], "relaxed_in": "r²SCAN+rVV10", "starting_structure": "a measured one from the Crystallography Open Database"}, "ground_state": {"method": "r²SCAN+rVV10", "program": "dft", "energy_above_hull_meV_per_atom": 149, "band_gap_eV": 2.44, "band_gap_with_spin_orbit_eV": 2.44, "magnetic_order": "none"}, "run_times": {"this_property": ["HSE06 single point with band energies (28 atoms, 30 k-points, bands at 5 k-points): 36 s on 32 vCPUs (Intel Xeon).", "HSE06 single point (28 atoms, 12 k-points): 35 s on 16 vCPUs (Intel Xeon).", "HSE06+SOC single point (28 atoms, 12 k-points): 2.1 min on 32 vCPUs (Intel Xeon).", "Together these used 97 vCPU-minutes."]}}